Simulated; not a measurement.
{"molecule": "Co(vtms)(CO)2(NO)", "what": "The cross section and rate for the ionisation of dicarbonyl(nitrosyl)(vinyltrimethylsilane)cobalt by electrons, with its polarisability, in the gas", "formula": "C7H12CoNO3Si", "ligands": {"vtms": "vinyltrimethylsilane", "CO": "carbonyl", "NO": "nitrosyl"}, "about": "Each species is calculated as one molecule in vacuum, in its lowest form found. Molecules are chosen to fill series, and some have never been made.", "series": ["The ions of Co(CO)2(NO)L (L neutral), in the gas"], "method": {"structure": "The lowest form found of the neutral, a singlet, from starts that the learned potential OrbMol-v2 proposed. It was relaxed in ωB97X-D3(BJ), in PySCF.", "cross_section": "The binary-encounter-Bethe (BEB) model of Kim and Rudd (Phys. Rev. A 50, 3954), a formula with no fitted constant, on the binding and kinetic energies of Hartree–Fock orbitals from PySCF 2.15.1. Those are in def2-TZVP. The level with the largest share (41%) of the orbital that ωB97X-D3(BJ)'s ion lacks is moved to ωB97M-V's vertical ionisation energy, as is any that lies above that, and the others keep Hartree–Fock's energies, which are often too deep. The rates depend strongly on those levels, so they're rougher than the peak. It's the total over all the ions that a collision gives, but leaves out excitation followed by autoionisation. Orbitals of like energies are listed together. Atoms beyond Ne have that basis uncontracted, and SBKJC core potentials, after Huo and Kim (Chem. Phys. Lett. 319, 576). Ionisation from those cores is left out.", "on_G₀W₀'s_levels": "The same sum, on ωB97X-D3(BJ)'s orbitals in that basis, with their binding energies from PySCF's G₀W₀ (density-fitted, by analytic continuation), and with no level moved. Each estimates a band of the photoelectron spectrum, without spin–orbit coupling, though beyond about 20 eV a real band often breaks up into satellites. Levels that DFT puts deeper than 40 eV only keep DFT's energies, and are marked so. A level's make-up is Löwdin's, in the free atoms' orbitals. Each spin has levels of its own, which only roughly stand for the ion's multiplets.", "dipole_and_polarisability": "ωB97M-V without its VV10 term, in PySCF, with all electrons in x2c-TZVPPall and diffuse functions. The polarisability is the electronic part alone, from the dipole in small static fields."}, "checks_against_measurements": ["On 1 measured peak cross section of a transition metal's compound, BEB on Hartree–Fock's levels is off by 0.30 Å² (2.0%), but that is too few to judge. BEB on G₀W₀'s levels is off by 9.7%.", "The rates, and the cross sections away from the peak, aren't checked.", "On 23 measured first photoelectron bands of transition metals' compounds (mostly closed shells), G₀W₀ is off by a mean of 0.25 eV (2.6%) and at most 0.7 eV, which passes the limit of 5% that was set beforehand. Their deeper levels aren't checked.", "On 16 measured polarisabilities (of hydrides, halides, three metallocenes and OsO4), ωB97M-V is off by a mean of 0.31 Å³ (3.6%), which passes the limit of 6% that was set beforehand, as do its trends. It had no case like this one, so this counts as unchecked."], "doubts": ["Some of these results are doubtful; see the notes after them."], "vertical_ionisation_energy_eV": {"ωB97M-V": 7.56, "PBE0-D3(BJ)": 7.68, "r²SCAN-D4": 7.97, "B2GP-PLYP-D3(BJ)": 8.47}, "Hartree–Fock_orbitals_[binding_eV,kinetic_eV,electrons]": [[7.4, 66.9, 1, "moved to the ionisation energy"], [10.0, 65.3, 2], [10.2, 39.3, 1], [11.4, 51.6, 1], [11.7, 29.9, 2], [11.9, 30.0, 1], [11.9, 33.5, 1], [11.9, 74.1, 1], [12.2, 54.9, 1], [12.7, 93.8, 1], [13.3, 74.3, 1], [13.5, 54.9, 1], [13.5, 147.1, 1], [13.9, 122.1, 1], [14.4, 26.7, 2], [14.4, 33.5, 2], [14.5, 39.1, 1], [14.7, 32.7, 1], [14.8, 27.7, 2], [14.9, 63.7, 1], [15.2, 25.6, 3], [15.4, 33.2, 1], [15.7, 31.6, 1], [15.8, 25.5, 1], [16.4, 86.2, 1], [16.9, 32.2, 1], [17.1, 93.2, 1], [17.5, 75.4, 2], [17.9, 29.1, 1], [17.9, 52.0, 3], [18.2, 84.3, 1], [18.3, 53.9, 3], [18.7, 54.8, 1], [18.9, 77.2, 1], [18.9, 117.4, 2], [18.9, 164.1, 1], [19.1, 55.8, 2], [19.7, 53.7, 1], [20.4, 127.2, 1], [20.7, 140.8, 1], [21.6, 42.3, 1], [22.1, 37.2, 1], [22.8, 85.0, 2], [23.0, 67.7, 3], [25.0, 33.0, 4], [26.2, 29.2, 2], [26.8, 73.4, 1], [28.6, 37.8, 2], [39.3, 72.9, 1], [41.9, 77.7, 5], [77.5, 113.5, 3], [86.7, 116.5, 3], [121.4, 60.1, 1], [129.2, 61.0, 1], [306.6, 436.0, 14], [424.7, 602.0, 2], [562.0, 794.4, 6]], "BEB_cross_section_Å²": {"8 eV": 0.0316, "10 eV": 0.188, "12 eV": 0.656, "15 eV": 2.29, "20 eV": 6.88, "30 eV": 15.0, "50 eV": 22.7, "70 eV": 25.1, "100 eV": 25.3, "200 eV": 21.3, "500 eV": 13.2, "1000 eV": 8.16}, "its_peak": {"eV": 87, "Å²": 25.4}, "BEB_rate_coefficient_for_Maxwellian_electrons_m³_per_s": {"kT = 2 eV": {"value": 4.7e-16, "with_the_methods'_highest_and_lowest_ionisation_energies": [3.9e-16, 4.7e-16]}, "kT = 3 eV": {"value": 3.7e-15, "with_the_methods'_highest_and_lowest_ionisation_energies": [3.4e-15, 3.7e-15]}, "kT = 5 eV": {"value": 2.6e-14, "with_the_methods'_highest_and_lowest_ionisation_energies": [2.5e-14, 2.6e-14]}, "kT = 10 eV": {"value": 1.5e-13, "with_the_methods'_highest_and_lowest_ionisation_energies": [1.5e-13, 1.5e-13]}}, "on_G₀W₀'s_levels": {"G₀W₀_levels_[binding_eV,kinetic_eV,electrons,make-up]": [[7.8, 90.4, 1, "28% N 2p, 27% O 2p"], [7.9, 152.4, 1, "64% Co 3d"], [8.2, 88.1, 1, "35% O 2p, 34% N 2p"], [8.7, 118.6, 1, "40% Co 3d, 37% C 2p"], [8.7, 133.1, 1, "48% Co 3d, 29% C 2p"], [8.7, 155.7, 3, "68% Co 3d"], [9.7, 175.0, 1, "79% Co 3d"], [10.4, 93.3, 1, "37% C 2p, 33% Co 3d"], [10.6, 40.6, 1, "70% C 2p"], [10.6, 68.1, 1, "52% C 2p, 21% Co 3d"], [10.6, 107.2, 1, "43% Co 3d, 32% C 2p"], [11.0, 29.7, 1, "68% C 2p"], [11.0, 36.5, 2, "63% C 2p"], [11.4, 40.1, 1, "75% C 2p"], [11.5, 94.7, 1, "51% C 2p, 36% Co 3d"], [13.8, 27.9, 7, "58% C 2p, 37% H 1s"], [13.8, 30.7, 1, "57% C 2p, 36% H 1s"], [14.2, 29.0, 1, "55% C 2p, 31% H 1s"], [14.4, 25.5, 3, "59% C 2p, 33% H 1s"], [14.7, 27.4, 2, "58% C 2p, 25% H 1s"], [14.7, 61.4, 1, "31% C 2s, 30% C 2p"], [14.9, 53.3, 2, "44% O 2p, 30% N 2p"], [15.0, 82.6, 1, "30% O 2p, 25% Co 3d"], [15.3, 38.6, 1, "45% C 2p"], [15.4, 34.1, 1, "58% C 2p"], [15.7, 71.8, 1, "33% O 2p, 20% C 2p"], [15.9, 56.6, 6, "58% O 2p, 29% C 2p"], [16.1, 51.8, 4, "52% O 2p, 26% C 2p"], [16.3, 49.8, 1, "42% O 2p, 35% N 2p"], [16.4, 33.0, 1, "51% C 2p"], [16.4, 65.4, 1, "43% O 2p"], [16.5, 28.0, 1, "60% C 2p"], [17.0, 69.7, 1, "45% O 2p, 21% N 2p"], [19.1, 68.5, 4, "48% O 2p, 22% C 2s"], [19.4, 35.8, 2, "34% C 2s, 27% C 2p"], [20.5, 73.9, 1, "36% N 2s, 21% O 2s"], [22.1, 34.0, 4, "51% C 2s, 37% H 1s"], [22.1, 74.4, 1, "38% N 2s, 21% O 2s"], [23.0, 29.4, 2, "48% C 2s, 31% H 1s"], [24.5, 38.2, 2, "62% C 2s"], [34.9, 78.3, 5, "55% O 2s"], [35.7, 77.2, 1, "49% O 2s, 26% N 2s"], [67.9, 113.9, 3, "99% Co 3p", "DFT's"], [70.1, 114.9, 3, "99% Co 3p", "DFT's"], [107.1, 60.2, 2, "96% Co 3s", "DFT's"], [280.5, 435.4, 14, "99% C 1s", "DFT's"], [395.3, 601.4, 2, "100% N 1s", "DFT's"], [525.3, 793.7, 6, "100% O 1s", "DFT's"]], "BEB_cross_section_Å²": {"8 eV": 0.0142, "10 eV": 0.492, "12 eV": 1.49, "15 eV": 3.81, "20 eV": 9.99, "30 eV": 19.7, "50 eV": 28.3, "70 eV": 30.7, "100 eV": 30.7, "200 eV": 25.6, "500 eV": 15.7, "1000 eV": 9.75}, "its_peak": {"eV": 83, "Å²": 31.0}, "BEB_rate_coefficient_for_Maxwellian_electrons_m³_per_s": {"kT = 2 eV": 8.4e-16, "kT = 3 eV": 6e-15, "kT = 5 eV": 3.8e-14, "kT = 10 eV": 2e-13}, "agreement": "Its first level, at 7.80 eV, is 3% above ωB97M-V's vertical ionisation energy. Its peak is 22% above that on Hartree–Fock's levels, and its rate at kT = 3 eV is 62% above theirs."}, "in_ωB97M-V": {"dipole_moment_D": 2.34, "mean_polarisability_Å³": 23.9}, "atoms_in_ωB97X-D3(BJ)_Å": "Co 0.000 0.000 0.000; C -0.896 1.958 0.284; C -1.732 1.016 0.846; Si -3.255 0.308 0.002; C -3.298 -1.558 0.121; C -4.729 0.998 0.934; C -3.329 0.876 -1.778; H -1.035 2.288 -0.751; H -0.249 2.590 0.899; H -1.684 0.909 1.937; H -4.279 -1.935 -0.209; H -3.145 -1.893 1.159; H -2.525 -2.026 -0.506; H -4.710 0.691 1.992; H -5.674 0.637 0.497; H -4.740 2.100 0.903; H -2.475 0.521 -2.371; H -4.247 0.485 -2.247; H -3.367 1.975 -1.843; C 1.658 0.736 0.263; O 2.704 1.166 0.389; C -0.096 -1.235 1.349; O -0.158 -2.034 2.158; N -0.233 -0.662 -1.548; O -0.257 -1.244 -2.559", "notes_on_the_results": {"doubts": ["In ωB97M-V, Co(vtms)(CO)2(NO) is a mixture of spins (⟨S²⟩ is 0.91, against 0.00 for a pure singlet), and no energy is corrected for that.", "In ωB97M-V, Co(vtms)(CO)2(NO)⁺ at the neutral's structure is a mixture of spins (⟨S²⟩ is 1.33, against 0.75 for a pure doublet), and no energy is corrected for that.", "In B2GP-PLYP-D3(BJ), Co(vtms)(CO)2(NO)⁺ at the neutral's structure slid away from the electronic state that it started in."]}, "run_times": ["ωB97X-D3(BJ) relaxations of a neutral species, with its vibrations, and its single points in four functionals and with spin–orbit coupling, and its ions at that structure, its Hartree–Fock orbitals and its dipole in small fields, in PySCF (25 atoms): 4,874 s on 16 vCPUs (Intel Xeon).", "ωB97X-D3(BJ) single points of a neutral and its cation, with the neutral's Hartree–Fock orbitals and G0W0 levels, in PySCF (25 atoms): 1,368 s on 16 vCPUs (Intel Xeon)."]}